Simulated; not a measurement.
{"material": "amorphous SiO₂/largely crystalline HfO₂ with an oxide layer of 75% Ta and 25% Cs", "family": "dipole layers between amorphous silica and largely crystalline hafnia", "design": {"dopant": "Ta", "codopant": "Cs", "share": 25}, "added_cations_1e14_per_cm2": {"Cs": 1.81, "Ta": 5.44}, "method": "Learned potentials made this structure. NEP89 quenched the two films, and PET-MAD relaxed them, and then, with every mass set to 25 u, melted the middle of the stack at 5000 K, held it at 3200 K for 4.5 ps, cooled it to 1400 K in 9 ps and then to 100 K, and relaxed it. r²SCAN at 500 eV (PAW, Γ point, dipole correction) then relaxed it for up to 12 steps, towards 0.12 eV/Å. Atoms tagged 0 stayed where the potentials put them, and those tagged 2 moved as one body. The undoped stacks' and crystalline oxides' values were calculated beforehand in the DFT code, with the same PAW files. A threshold shift is the vacuum step of a blank, which is the same stack with a layer of HfO₂, less this stack's.", "check_against_measurements": "This method missed its check: for six elements, differences between mean shifts were 0.32 V off, where 0.25 was allowed and predicting no change gives 0.44. That supports a large change's direction, and not its size. The other quantities are unchecked. No measured shift was compared for Cs.", "limits": "There is no silicon channel, gate metal or fixed charge, and the layer was put at the interface by hand. The potentials have no explicit long-range electrostatics. PET-MAD's energies favour large dipoles more than r²SCAN's do, so it probably exaggerates differences between layers. The slab's free faces can set its gap. The melt's height is fixed by an assumed volume for each oxide, which the added thickness mostly repeats.", "note": "This is one small glass. Its step scatters from glass to glass by 0.6 to 1.2 V, depending on the layer, so only the mean of many is a prediction. A state's shares are as the DFT code divides it among the atoms, and another division would give other shares.", "zero_of_the_shifts": "The blank only adds HfO₂ to HfO₂, which should shift nothing, yet its vacuum step lies 0.26 ± 0.05 V from that of the stack with no layer, for an unknown cause. So the zero of these shifts is unsure by about that much, and those from the blank were mostly more negative than the measured ones.", "threshold_shift_of_all_cells_V": {"mean": -0.837, "standard_error": 0.093, "cells": 128, "mean_from_the_stack_with_no_layer": -0.572}, "r2SCAN": {"vacuum_step_hafnia_less_silica_eV": -0.675, "slab_gap_eV": 4.13, "highest_filled_state_shares": {"O": 0.94, "Si": 0.0, "Hf": 0.06, "Ta": 0.0, "Cs": 0.0}, "lowest_empty_state_shares": {"O": 0.36, "Si": 0.01, "Hf": 0.06, "Ta": 0.57, "Cs": 0.0}, "threshold_shift_V": -0.965, "largest_force_left_eV_per_angstrom": 0.098, "dopants": {"Cs": {"effective_coordination_number": 6.29, "oxygen_bond_angstrom": 3.113, "share_of_its_oxygens_on_Si": 0.36, "share_of_its_oxygens_on_Hf": 0.57}, "Ta": {"effective_coordination_number": 4.98, "oxygen_bond_angstrom": 1.942, "share_of_its_oxygens_on_Si": 0.14, "share_of_its_oxygens_on_Hf": 0.75}}, "Si_O_Si_bridges": 46, "oxygens_on_one_Si": 4, "O_O_bonds": 0}, "HSE06_on_that_structure": {"vacuum_step_hafnia_less_silica_eV": -0.798, "slab_gap_eV": 5.259}, "structure_from_the_learned_potentials": {"cell_angstrom": [10.5, 10.5, 30.0], "elements": "O O Si O Si O Si O O O O Si O Si O O Si O O O O O O Si O O O O Si O O O Si Si Si O O Si O O Si O Si O O Si Si O O Si O Si Si O Si Si O O O O O O O O O O O Si O O Si Si O O Hf Hf O O O Hf Hf O O O O Hf Hf O Hf O Hf Hf O O O O O O O Hf Hf O O O O O O O O O Hf Hf O O O Hf Hf O O Hf O Hf O O O O Hf O Hf Hf O Hf Hf O O O O O Hf O Hf O O O O O O Ta O O O Ta O O Ta Cs O O O O O Ta O Ta O Cs O Ta", "tags": "000011001110110101010000001100001000010110110011101011110100011001001010111221221112122122212111212211112111122112121222212221112221122212121221111111111111111111111111", "positions_angstrom": [[2.664, 7.051, 7.607], [5.564, 3.476, 8.078], [6.219, 0.589, 7.108], [2.446, 10.055, 9.018], [4.16, 2.319, 11.891], [8.261, 9.926, 10.293], [6.163, 3.412, 6.578], [1.375, 8.033, 5.574], [5.381, 8.824, 11.332], [6.645, 6.693, 10.248], [9.952, 8.395, 11.876], [8.824, 4.387, 7.396], [5.114, 6.573, 12.525], [6.477, 1.669, 13.716], [7.292, 1.156, 8.22], [3.698, 4.922, 14.472], [5.41, 6.345, 6.084], [4.075, 7.008, 10.011], [6.736, 7.254, 5.775], [0.292, 10.238, 10.205], [0.376, 8.959, 7.826], [8.032, 5.595, 8.076], [9.531, 3.603, 8.636], [0.558, 3.048, 8.658], [3.46, 4.846, 8.657], [6.916, 9.828, 6.374], [7.295, 10.449, 17.4], [6.082, 0.703, 10.395], [0.179, 8.973, 6.227], [4.008, 6.889, 5.39], [3.392, 2.081, 8.678], [5.607, 4.732, 5.76], [0.649, 4.189, 11.548], [7.649, 8.38, 6.566], [3.836, 6.4, 8.534], [9.908, 4.815, 6.255], [5.872, 1.86, 6.111], [9.597, 9.868, 11.218], [5.21, 6.528, 7.683], [1.225, 7.841, 10.049], [8.959, 2.051, 12.068], [7.77, 8.082, 8.176], [5.319, 7.233, 11.049], [9.194, 7.076, 9.844], [9.162, 8.438, 5.928], [3.307, 0.58, 8.056], [7.814, 6.805, 9.123], [7.869, 2.3, 13.192], [9.96, 3.28, 12.134], [0.934, 4.253, 6.15], [3.244, 2.029, 15.167], [4.21, 3.451, 8.942], [7.55, 0.825, 9.786], [6.284, 0.168, 13.026], [1.101, 9.242, 9.222], [5.474, 10.382, 11.642], [0.987, 2.714, 5.528], [4.449, 3.261, 10.579], [1.383, 4.032, 7.679], [1.86, 5.415, 5.516], [4.829, 0.07, 7.804], [1.108, 3.351, 10.182], [8.369, 1.994, 10.543], [2.594, 0.757, 6.601], [7.766, 3.491, 6.596], [5.338, 2.585, 12.988], [0.278, 0.039, 5.721], [2.464, 6.873, 5.987], [4.053, 0.668, 11.681], [0.528, 1.597, 7.91], [10.431, 7.202, 10.804], [1.073, 1.298, 6.38], [6.891, 1.584, 19.243], [4.798, 3.454, 20.943], [8.805, 5.174, 20.438], [2.421, 8.709, 24.189], [0.951, 8.712, 22.796], [9.593, 0.54, 12.344], [8.921, 8.72, 22.588], [2.423, 1.708, 24.188], [0.784, 6.923, 19.109], [7.077, 9.043, 19.691], [6.437, 5.83, 15.1], [1.275, 10.461, 24.61], [4.031, 3.369, 17.18], [2.422, 5.206, 24.186], [10.339, 3.459, 23.073], [10.121, 7.047, 20.986], [7.676, 5.211, 24.173], [3.72, 6.958, 24.559], [5.085, 6.96, 23.083], [3.194, 1.589, 20.577], [3.719, 10.459, 24.564], [7.194, 5.172, 18.993], [0.183, 5.696, 11.2], [4.539, 8.506, 18.788], [8.922, 1.71, 22.591], [6.556, 1.629, 15.308], [0.954, 5.208, 22.79], [5.083, 10.46, 23.086], [7.439, 5.303, 16.822], [9.226, 1.612, 15.961], [6.989, 7.149, 17.484], [9.405, 10.478, 20.79], [3.668, 8.714, 22.603], [6.706, 3.417, 17.28], [2.278, 7.016, 20.527], [4.668, 5.242, 18.981], [4.852, 10.4, 20.871], [6.197, 8.711, 22.79], [5.086, 3.459, 23.083], [3.293, 5.063, 20.519], [2.304, 3.337, 20.606], [6.199, 1.708, 22.796], [4.085, 8.151, 14.826], [10.34, 6.96, 23.072], [3.436, 8.704, 20.565], [8.972, 6.963, 24.541], [6.529, 10.458, 24.608], [7.674, 8.711, 24.175], [8.925, 5.212, 22.588], [6.167, 7.027, 19.307], [1.275, 3.46, 24.61], [8.97, 10.463, 24.551], [3.671, 1.707, 22.602], [2.257, 10.32, 20.399], [3.536, 8.611, 16.804], [1.922, 7.747, 17.641], [7.677, 1.709, 24.179], [10.337, 10.463, 23.076], [3.719, 3.455, 24.559], [5.735, 10.416, 18.841], [8.831, 1.966, 20.319], [6.199, 5.211, 22.789], [6.53, 3.463, 24.604], [1.278, 6.957, 24.604], [4.847, 7.023, 20.986], [8.97, 3.461, 24.544], [10.488, 3.095, 16.644], [3.671, 5.206, 22.603], [6.017, 3.491, 19.319], [0.953, 1.711, 22.794], [6.531, 6.962, 24.603], [10.019, 3.453, 20.944], [9.194, 4.628, 16.346], [4.23, 1.552, 18.853], [2.766, 2.526, 12.639], [3.197, 4.978, 17.249], [1.571, 4.598, 12.805], [7.521, 3.492, 20.697], [9.189, 2.363, 18.33], [4.798, 6.413, 14.458], [1.726, 4.496, 16.12], [7.683, 6.936, 20.679], [7.674, 1.695, 16.96], [9.576, 9.0, 16.113], [4.659, 10.385, 17.088], [1.585, 2.058, 17.55], [2.093, 5.208, 18.759], [2.324, 10.197, 16.396], [9.94, 5.504, 18.866], [3.208, 1.365, 16.922], [4.175, 6.456, 16.561], [8.816, 8.637, 20.45], [9.855, 8.453, 18.933], [1.931, 10.224, 13.485], [0.655, 2.734, 14.731], [2.255, 3.517, 14.258]]}, "structure_after_r2SCAN": {"cell_angstrom": [10.5, 10.5, 30.0], "elements": "O O Si O Si O Si O O O O Si O Si O O Si O O O O O O Si O O O O Si O O O Si Si Si O O Si O O Si O Si O O Si Si O O Si O Si Si O Si Si O O O O O O O O O O O Si O O Si Si O O Hf Hf O O O Hf Hf O O O O Hf Hf O Hf O Hf Hf O O O O O O O Hf Hf O O O O O O O O O Hf Hf O O O Hf Hf O O Hf O Hf O O O O Hf O Hf Hf O Hf Hf O O O O O Hf O Hf O O O O O O Ta O O O Ta O O Ta Cs O O O O O Ta O Ta O Cs O Ta", "tags": "000011001110110101010000001100001000010110110011101011110100011001001010111221221112122122212111212211112111122112121222212221112221122212121221111111111111111111111111", "positions_angstrom": [[2.664, 7.051, 7.607], [5.564, 3.476, 8.078], [6.219, 0.589, 7.108], [2.446, 10.055, 9.018], [4.119, 2.233, 11.814], [8.274, 9.914, 10.262], [6.163, 3.412, 6.578], [1.375, 8.033, 5.574], [5.39, 8.726, 11.376], [6.634, 6.653, 10.216], [9.93, 8.411, 11.864], [8.824, 4.387, 7.396], [5.096, 6.379, 12.439], [6.434, 1.61, 13.633], [7.292, 1.156, 8.22], [3.685, 4.696, 14.442], [5.41, 6.345, 6.084], [4.053, 7.011, 10.002], [6.736, 7.254, 5.775], [0.293, 10.257, 10.205], [0.376, 8.959, 7.826], [8.032, 5.595, 8.076], [9.531, 3.603, 8.636], [0.558, 3.048, 8.658], [3.46, 4.846, 8.657], [6.916, 9.828, 6.374], [7.237, 10.22, 17.175], [6.046, 0.582, 10.308], [0.179, 8.973, 6.227], [4.008, 6.889, 5.39], [3.392, 2.081, 8.678], [5.607, 4.732, 5.76], [0.624, 4.187, 11.534], [7.649, 8.38, 6.566], [3.836, 6.4, 8.534], [9.908, 4.815, 6.255], [5.872, 1.86, 6.111], [9.589, 9.887, 11.208], [5.21, 6.528, 7.683], [1.213, 7.858, 10.048], [8.912, 2.069, 12.061], [7.77, 8.082, 8.176], [5.31, 7.153, 11.036], [9.191, 7.049, 9.849], [9.162, 8.438, 5.928], [3.307, 0.58, 8.056], [7.815, 6.8, 9.119], [7.816, 2.317, 13.183], [9.884, 3.322, 12.073], [0.934, 4.253, 6.15], [3.219, 1.795, 14.968], [4.21, 3.451, 8.942], [7.53, 0.797, 9.776], [6.326, 0.12, 12.924], [1.094, 9.256, 9.223], [5.466, 10.298, 11.586], [0.987, 2.714, 5.528], [4.465, 3.232, 10.558], [1.383, 4.032, 7.679], [1.86, 5.415, 5.516], [4.829, 0.07, 7.804], [1.099, 3.354, 10.173], [8.284, 1.99, 10.552], [2.594, 0.757, 6.601], [7.766, 3.491, 6.596], [5.274, 2.502, 12.928], [0.278, 0.039, 5.721], [2.464, 6.873, 5.987], [4.048, 0.581, 11.61], [0.528, 1.597, 7.91], [10.426, 7.21, 10.807], [1.073, 1.298, 6.38], [6.837, 1.355, 19.002], [4.7, 3.206, 20.692], [8.711, 4.938, 20.198], [2.332, 8.472, 23.934], [0.861, 8.475, 22.541], [9.56, 0.563, 12.322], [8.832, 8.483, 22.333], [2.334, 1.47, 23.934], [0.698, 6.668, 18.839], [7.013, 8.828, 19.467], [6.455, 5.622, 14.95], [1.186, 10.223, 24.355], [3.98, 3.155, 16.984], [2.333, 4.968, 23.932], [10.25, 3.221, 22.818], [10.053, 6.804, 20.718], [7.586, 4.973, 23.918], [3.631, 6.721, 24.304], [4.996, 6.722, 22.828], [3.12, 1.349, 20.329], [3.63, 10.221, 24.309], [7.08, 4.961, 18.804], [0.225, 5.724, 11.228], [4.483, 8.287, 18.548], [8.833, 1.472, 22.336], [6.446, 1.478, 15.213], [0.864, 4.971, 22.535], [4.994, 10.222, 22.831], [7.476, 5.092, 16.659], [9.18, 1.356, 15.787], [7.045, 6.949, 17.3], [9.355, 10.238, 20.547], [3.578, 8.476, 22.348], [6.708, 3.227, 17.097], [2.194, 6.789, 20.258], [4.564, 5.004, 18.752], [4.771, 10.174, 20.624], [6.108, 8.473, 22.535], [4.997, 3.221, 22.828], [3.182, 4.81, 20.276], [2.208, 3.084, 20.369], [6.11, 1.47, 22.542], [4.028, 7.931, 14.645], [10.251, 6.722, 22.817], [3.362, 8.465, 20.32], [8.883, 6.725, 24.286], [6.44, 10.22, 24.353], [7.585, 8.474, 23.92], [8.836, 4.974, 22.333], [6.114, 6.826, 19.077], [1.186, 3.222, 24.355], [8.881, 10.225, 24.296], [3.582, 1.469, 22.348], [2.188, 10.083, 20.131], [3.471, 8.387, 16.586], [1.868, 7.462, 17.382], [7.588, 1.471, 23.924], [10.248, 10.225, 22.821], [3.63, 3.218, 24.304], [5.673, 10.181, 18.597], [8.752, 1.732, 20.102], [6.11, 4.973, 22.534], [6.441, 3.226, 24.349], [1.188, 6.72, 24.349], [4.776, 6.802, 20.735], [8.881, 3.224, 24.289], [10.44, 2.856, 16.475], [3.582, 4.968, 22.348], [5.93, 3.264, 19.083], [0.864, 1.473, 22.539], [6.442, 6.724, 24.348], [9.931, 3.228, 20.694], [9.189, 4.389, 16.094], [4.178, 1.312, 18.607], [2.687, 2.416, 12.474], [3.176, 4.777, 17.036], [1.56, 4.516, 12.795], [7.434, 3.255, 20.461], [9.153, 2.161, 18.133], [4.788, 6.187, 14.369], [1.65, 4.264, 15.955], [7.617, 6.722, 20.448], [7.636, 1.476, 16.79], [9.372, 8.715, 15.795], [4.611, 10.149, 16.841], [1.54, 1.815, 17.359], [2.002, 4.95, 18.515], [2.263, 9.971, 16.192], [9.808, 5.279, 18.585], [3.153, 1.123, 16.722], [4.225, 6.268, 16.427], [8.762, 8.402, 20.193], [9.783, 8.208, 18.659], [1.946, 10.006, 13.304], [0.602, 2.486, 14.555], [2.198, 3.312, 14.16]]}, "run_times": ["melt and quench of 2 cells with the learned potential PET-MAD, 64 runs (168 atoms): 2,110 to 6,771 s each on 4 vCPUs (AMD EPYC, Intel Xeon).", "r²SCAN relaxation, 128 runs (168 atoms): 144 to 1,174 s each on 16 vCPUs (AMD EPYC, Intel Xeon).", "HSE06 single point, 4 runs (168 atoms): 467 to 1,101 s each on 16 vCPUs (AMD EPYC)."]}